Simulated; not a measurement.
{"formula": "SrMnSbF", "space_group": "P4/nmm", "property": "band gap", "method": {"name": "HSE06, without phonons or spin–orbit coupling, but for the values that name the coupling", "program": "dft", "known_error": "We have no test on such magnets, and in our tests on 44 magnetic insulators of 3d metals HSE06 missed the measured gap by 0.7 eV on average."}, "notes": ["That is with the moments along c, and is only an estimate, since a magnet's band edges may be other states in the two methods.", "The remaining notes are on the crystal's structure and ground state.", "r²SCAN can choose the wrong magnetic order, or give one to a crystal that really has none."], "structure": {"origin_choice": 2, "cell": {"a": 4.321, "c": 9.477}, "sites": [["Sr", "2c", 0.25, 0.25, 0.3638], ["Mn", "2a", 0.75, 0.25, 0], ["Sb", "2c", 0.25, 0.25, 0.8222], ["F", "2b", 0.75, 0.25, 0.5]], "relaxed_in": "r²SCAN", "starting_structure": "a calculated one from the Materials Project"}, "values": {"band_gap_eV": 1.46, "gap_type": "indirect", "valence_top_at": "Γ", "conduction_bottom_at": "M", "least_direct_gap_eV": 1.56, "least_direct_gap_at": "Γ", "band_gap_with_spin_orbit_eV": 1.37}, "ground_state": {"method": "r²SCAN", "program": "dft", "energy_above_hull_meV_per_atom": 0, "band_gap_eV": 0.89, "band_gap_with_spin_orbit_eV": 0.8, "magnetic_order": "antiferromagnetic"}, "notes_on_the_results": {"notes": ["The gap with spin–orbit coupling is HSE06's, less the 0.09 eV that the coupling takes from the gap in r²SCAN on this structure."]}, "run_times": {"this_property": ["HSE06 single point with band energies (8 atoms, 75 k-points, bands at 1 k-point, spin-polarised): 57 s on 16 vCPUs (AMD EPYC)."]}}